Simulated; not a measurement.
{"formula": "VFe4", "space_group": "P4_2/m", "property": "electric field gradients and quadrupole couplings", "method": {"name": "r²SCAN", "program": "dft", "known_error": "In our tests on 74 crystals, none a known magnet or with a U, 83 quadrupole couplings lay typically 10% from the measured ones, but small ones can be far off, and in four salts with nearly degenerate d orbitals Fe's Mössbauer splittings were mostly 1.6 to 3 times too large."}, "notes": ["The gradients are for atoms at rest. Vzz is the tensor's principal value of largest size. A coupling is the size of eQVzz/h, for the isotope's tabulated quadrupole moment Q (Stone, IAEA, INDC(NDS)-0833, 2021). A site's number counts its element's sites in the structure's order.", "The gradients are those of the magnetic state, whose order, uneven filling of the orbitals or slight distortion can give a site a gradient or an asymmetry that the structure's symmetry forbids. Where it makes a site's atoms differ, the largest is given. An NQR line leaves out the hyperfine field of that order, which would split it.", "The remaining notes are on the crystal's structure and ground state.", "r²SCAN puts the magnetic metals Cr, Fe and Co too low in energy beside many of their compounds, so one that has been made can seem unstable, most of all where that element is among its competing phases.", "r²SCAN can give a metal moments that are too large, or that the real one lacks, and can choose the wrong order."], "caution": "Some of these results are doubtful; see the notes after them.", "values": {"sites": {"V": {"Vzz_1e21_V_per_m2": 0.34, "asymmetry": 0.8, "Vzz_axis": "at right angles to c", "isotope": "51V", "quadrupole_coupling_size_MHz": 0.428, "highest_NQR_line_MHz": 0.085}, "Fe1": {"Vzz_1e21_V_per_m2": 1.72, "asymmetry": 0.31}, "Fe2": {"Vzz_1e21_V_per_m2": 0.22, "asymmetry": 0.0}, "Fe3": {"Vzz_1e21_V_per_m2": 0.73, "asymmetry": 0.57}, "Fe4": {"Vzz_1e21_V_per_m2": 3.6, "asymmetry": 0.6}}}, "structure": {"cell": {"a": 6.445, "c": 5.734}, "sites": [["V", "4j", 0.2043, 0.399, 0], ["Fe", "2a", 0, 0, 0], ["Fe", "2f", 0.5, 0.5, 0.25], ["Fe", "4j", 0.3981, 0.802, 0], ["Fe", "8k", 0.0979, 0.7001, 0.2508]], "relaxed_in": "r²SCAN", "starting_structure": "a calculated one from the Open Quantum Materials Database"}, "ground_state": {"method": "r²SCAN", "program": "dft", "energy_above_hull_meV_per_atom": 6, "magnetic_order": "ferrimagnetic"}, "notes_on_the_results": {"notes": ["By Löwdin's projections, V's d orbitals hold 3.92 electrons, and dxy + dx²−y² − (dxz + dyz)/2 − dz² is −0.01, with z along the axis of Vzz. These counts move charge from anions to cations, so they compare only between sites with like neighbours, and to about 0.03 electron. A positive imbalance makes Vzz more positive, but uneven p orbitals, which aren't counted, often outweigh it.", "At Fe1, Fe2, Fe3 and Fe4, a coarser mesh of k-points may change the gradient by up to a quarter, or by 0.04 × 10²¹ V/m² where it is small."]}, "run_times": {"this_property": ["r²SCAN single point with electric field gradients, 2 runs (20 atoms, spin-polarised): 96 s (360 k-points) and 4.2 min (784 k-points) on 16 vCPUs (Intel Xeon).", "r²SCAN single point (20 atoms, 360 k-points, spin-polarised): 2.1 min on 16 vCPUs (Intel Xeon).", "Together these used 2.1 vCPU-hours."]}}